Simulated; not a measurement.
{"formula": "Sc2NiAs", "space_group": "Amm2", "property": "orbital make-up of the electronic states", "method": {"name": "r²SCAN, with Löwdin's projections of the states", "program": "our DFT code", "known_error": "In our tests on 61 crystals, our DFT code and VASP agreed within 0.05 eV on a centre and 1 point on a share nine times in ten, but another choice of orbitals often changes a share by 10 to 60% of itself, and typically moves a centre by 0.1 eV, or by 0.3 for an early metal's d and 0.7 for a metal's p."}, "notes": ["Our DFT code projects the states on free atoms' orbitals, made orthogonal by Löwdin's method, and our own script averages over energy, so counts and shares are approximate.", "A shell's centre is the mean energy of the middle 80% of its filled states, over all its element's atoms, and its marks are the means around their 10% and 90% points. Its count includes its share of the bonds, so a formally empty shell has one too.", "Energies are from the Fermi level, and states are counted down to −12 eV, or −17 for Sc 3d, As 4s and As 4p. A shell may have gaps between its marks, so its centre is a mean and needn't be a level. Weight in a distant band can pull a mark far out, and the centre too.", "Densities of states are of both spins, and are converged to about 5%, except beside narrow peaks and in dips. Those at the Fermi level are averaged over about 0.1 eV, so beside a steep edge they take in its tail.", "The rest of the states lies in shells that aren't named, such as most elements' outer s, or in no orbital, as between the atoms. Most metals' empty p shells aren't projected on, so their neighbours' counts and shares take in part of that weight.", "The d shell of Sc is wide enough to take in part of the neighbours' states, so its weight in the filled states and at the Fermi level can be too high."], "values": {"filled_shells": {"Sc 3d": {"electrons_per_atom": 1.9, "centre_eV": -2.25, "lower_mark_eV": -5.9, "upper_mark_eV": -0.5}, "Ni 3d": {"electrons_per_atom": 8.9, "centre_eV": -2.1, "lower_mark_eV": -3.1, "upper_mark_eV": -1.3}, "As 4s": {"electrons_per_atom": 1.6, "centre_eV": -11.96, "lower_mark_eV": -12.5, "upper_mark_eV": -9.3}, "As 4p": {"electrons_per_atom": 4.1, "centre_eV": -3.99, "lower_mark_eV": -5.6, "upper_mark_eV": -1.4}}, "states_at_the_fermi_level_per_eV_per_atom": 0.44, "mean_states_per_eV_per_atom_in_ranges_from_the_fermi_level": {"−1.5 to 0 eV": 0.63, "−0.3 to 0 eV": 0.37, "0 to 0.3 eV": 0.85, "0 to 1.5 eV": 0.79}, "shares_at_the_fermi_level_percent": {"Sc 3d": 66, "Ni 3d": 15, "As 4p": 3, "the rest": 16}, "states_at_the_fermi_level_per_eV_per_atom_of_its_element": {"Sc 3d": 0.58, "Ni 3d": 0.27, "As 4s": 0.005, "As 4p": 0.055}}, "structure": {"cell": {"a": 3.835, "b": 3.705, "c": 9.939}, "sites": [["Sc", "2a", 0, 0, 0], ["Sc", "2b", 0.5, 0, 0.2857], ["Ni", "2a", 0, 0, 0.7297], ["As", "2b", 0.5, 0, 0.5705]], "relaxed_in": "r²SCAN", "starting_structure": "a calculated one from the Alexandria database"}, "ground_state": {"method": "r²SCAN", "program": "our DFT code", "energy_above_hull_meV_per_atom": 36, "magnetic_order": "none"}, "notes_on_the_results": {"notes": ["Within 1.5 eV of the Fermi level the density of states, per eV and atom and averaged over about 0.1 eV, is highest (1.21) at +0.30 eV. It stays above half of that from +0.08 to +1.48 eV. Within 1.5 eV of the Fermi level it is lowest (0.27) at −0.40 eV."]}, "run_times": {"this_property": ["Our DFT code, r²SCAN single point with density of states (4 atoms, 900 k-points, 6,137-point k-mesh for the density of states): 22 s on 16 vCPUs (AMD EPYC)."]}}